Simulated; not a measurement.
{"formula": "CuAu5Zn6", "space_group": "Immm", "property": "orbital make-up of the electronic states", "method": {"name": "r²SCAN, with Löwdin's projections of the states", "program": "our DFT code", "known_error": "In our tests on 61 crystals, our DFT code and VASP agreed within 0.05 eV on a centre and 1 point on a share nine times in ten, but another choice of orbitals often changes a share by 10 to 60% of itself, and typically moves a centre by 0.1 eV, or by 0.3 for an early metal's d and 0.7 for a metal's p."}, "notes": ["Our DFT code projects the states on free atoms' orbitals, made orthogonal by Löwdin's method, and our own script averages over energy, so counts and shares are approximate.", "A shell's centre is the mean energy of the middle 80% of its filled states, over all its element's atoms, and its marks are the means around their 10% and 90% points. Its count includes its share of the bonds, so a formally empty shell has one too.", "In our tests against measurement (in arXiv:1505.05245 and arXiv:2007.11150), r²SCAN put the d states of Zn and Cd 1.6 to 3.2 eV too high.", "Energies are from the Fermi level, and states are counted down to −12 eV, or −17 for Zn 3d. A shell may have gaps between its marks, so its centre is a mean and needn't be a level. Weight in a distant band can pull a mark far out, and the centre too.", "Densities of states are of both spins, and are converged to about 5%, except beside narrow peaks and in dips. Those at the Fermi level are averaged over about 0.1 eV, so beside a steep edge they take in its tail.", "These states are calculated without spin–orbit coupling, which would split Au 5d."], "caution": "Some of these results are doubtful; see the notes after them.", "structure": {"cell": {"a": 4.317, "b": 6.487, "c": 12.985}, "sites": [["Cu", "2a", 0, 0, 0], ["Au", "2d", 0.5, 0, 0.5], ["Au", "4i", 0, 0, 0.33], ["Au", "4j", 0.5, 0, 0.1628], ["Zn", "4h", 0, 0.2558, 0.5], ["Zn", "8l", 0, 0.2456, 0.1619]], "relaxed_in": "r²SCAN", "starting_structure": "a calculated one from the Alexandria database"}, "values": {"filled_shells": {"Cu 3d": {"electrons_per_atom": 9.8, "centre_eV": -3.15, "lower_mark_eV": -4.1, "upper_mark_eV": -2.5}, "Au 5d": {"electrons_per_atom": 9.8, "centre_eV": -5.23, "lower_mark_eV": -7.3, "upper_mark_eV": -3.8}, "Zn 3d": {"electrons_per_atom": 10.0, "centre_eV": -7.91, "lower_mark_eV": -8.3, "upper_mark_eV": -6.8}}, "states_at_the_fermi_level_per_eV_per_atom": 0.23, "mean_states_per_eV_per_atom_in_ranges_from_the_fermi_level": {"−1.5 to 0 eV": 0.26, "−0.3 to 0 eV": 0.23, "0 to 0.3 eV": 0.22, "0 to 1.5 eV": 0.21}, "shares_at_the_fermi_level_percent": {"Au 5d": 10, "Cu 3d": 2, "Zn 3d": 1, "the rest": 87}, "states_at_the_fermi_level_per_eV_per_atom_of_its_element": {"Cu 3d": 0.06, "Au 5d": 0.052, "Zn 3d": 0.005}}, "ground_state": {"method": "r²SCAN", "program": "our DFT code", "energy_above_hull_meV_per_atom": 19, "magnetic_order": "none"}, "notes_on_the_results": {"notes": ["Within 1.5 eV of the Fermi level the density of states, per eV and atom and averaged over about 0.1 eV, is highest (0.31) at the lower end of that range. Within 1.5 eV of the Fermi level it is lowest (0.19) at +1.05 eV.", "The rest of the states lies in shells that aren't named, such as most elements' outer s, or in no orbital, as between the atoms. At the Fermi level it is so large that the named shells are a poor description. Most metals' empty p shells aren't projected on, so their neighbours' counts and shares take in part of that weight."]}, "run_times": {"this_property": ["Our DFT code, r²SCAN single point with density of states (12 atoms, 9×9×9 k-mesh, 16×16×16 k-mesh for the density of states): 63 s on 16 vCPUs (AMD EPYC)."]}}